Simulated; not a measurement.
{"formula": "BaSi7N10", "space_group": "Pc", "property": "spontaneous polarisation and its reversal", "method": {"name": "r²SCAN, by the Berry phase along a path from a relaxed non-polar structure, at 0 K", "program": "The DFT code, with our own scripts for that structure, the path, the branch and the barrier", "known_error": "No measurement tests this route's polarisation, but those of 22 ferroelectric phases were typically 28% from the measured ones in our tests."}, "notes": ["The polarisation by this route is the change from the reference, a non-polar structure halfway to the reversed crystal, on the one branch that the Berry phase follows over 7 points of a path from there to the crystal, which are interpolated and not relaxed. It is the charge that this route carries, and one that moves other atoms, or turns whole molecules, can give another size or the opposite sign.", "The components add as vectors along the cell's oblique axes, and so aren't projections.", "The reference was relaxed with its symmetry held, and is given with its own axes, origin and order of sites.", "The shifts of the crystal's sites run from the reference to the crystal, and are measured from the mean of the N atoms.", "The ideal field comes from the path's steepest slope of the energy against the polarisation, with the whole crystal turning over at once. Real crystals switch at far lower fields, by moving the walls between domains, if they don't break down first.", "The remaining notes are on the crystal's structure and ground state.", "The gap in r²SCAN is typically 20 to 30% too narrow, by our tests."], "caution": "Some of these results are doubtful; see the notes after them.", "values": {"spontaneous_polarisation_μC_per_cm2": null, "switching_barrier_upper_bound_meV_per_atom": 274, "polar_well_depth_upper_bound_meV_per_atom": 228, "ideal_switching_field_upper_bound_MV_per_cm": 121, "polarisation_by_this_route_μC_per_cm2": 90.8, "its_components_along_the_axes_μC_per_cm2": {"a": -79.4, "c": -71.5}, "quanta_between_branches_μC_per_cm2": {"a": 25.8, "c": 36.1}, "shifts_along_the_polarisation_Å": {"Ba": 0.29, "Si1": 0.06, "Si2": 0.76, "Si3": 0.2, "Si4": 0.48, "Si5": 0.29, "Si6": 0.19, "Si7": 0.9, "N1": -0.24, "N2": 0.16, "N3": -0.37, "N4": 0.23, "N5": 0.02, "N6": 0.23, "N7": 0.22, "N8": -0.54, "N9": 0.38, "N10": -0.09}, "reference_band_gap_eV": 4.47, "reference_energy_above_the_crystal_meV_per_atom": 241, "reference_structure": {"space_group": "P2/c", "cell": {"a": 6.84, "b": 6.814, "c": 9.803, "beta": 108.48}, "sites": [["Ba", "2e", 0, 0.0803, 0.25], ["Si", "2f", 0.5, 0.3451, 0.25], ["Si", "4g", 0.0732, 0.3665, 0.6006], ["Si", "4g", 0.3504, 0.3781, 0.9697], ["Si", "4g", 0.4053, 0.0342, 0.5884], ["N", "2e", 0, 0.6279, 0.25], ["N", "2f", 0.5, 0.0983, 0.25], ["N", "4g", 0.1631, 0.4048, 0.0507], ["N", "4g", 0.2006, 0.1664, 0.5787], ["N", "4g", 0.3777, 0.1339, 0.945], ["N", "4g", 0.4249, 0.4447, 0.3764]]}}, "structure": {"cell": {"a": 6.872, "b": 6.718, "c": 9.626, "beta": 106.22}, "sites": [["Ba", "2a", 0.0003, 0.0946, 0.0009], ["Si", "2a", 0.1103, 0.3759, 0.3648], ["Si", "2a", 0.2932, 0.3654, 0.6798], ["Si", "2a", 0.4202, 0.0269, 0.3442], ["Si", "2a", 0.476, 0.3713, 0.9851], ["Si", "2a", 0.603, 0.0276, 0.6563], ["Si", "2a", 0.6635, 0.3814, 0.2888], ["Si", "2a", 0.8508, 0.3939, 0.5996], ["N", "2a", 0.0718, 0.3884, 0.5407], ["N", "2a", 0.2154, 0.159, 0.3417], ["N", "2a", 0.2559, 0.4156, 0.8487], ["N", "2a", 0.3914, 0.1325, 0.6964], ["N", "2a", 0.4615, 0.4628, 0.1487], ["N", "2a", 0.5138, 0.1171, 0.0003], ["N", "2a", 0.6379, 0.1307, 0.3071], ["N", "2a", 0.6744, 0.4997, 0.9486], ["N", "2a", 0.801, 0.1677, 0.6546], ["N", "2a", 0.881, 0.4223, 0.2352]], "relaxed_in": "r²SCAN", "starting_structure": "a calculated one from the Materials Project"}, "ground_state": {"method": "r²SCAN", "program": "dft", "energy_above_hull_meV_per_atom": 0, "magnetic_order": "none"}, "notes_on_the_results": {"notes": ["The polarisation is given as this route's and not as the crystal's, since the route breaks covalent bonds of N, and so doesn't show that a field could reverse the crystal.", "The path has a hump, 60% of the way from the crystal to the reference. It may be far smaller or absent on a better path, and another route could be easier. Without the hump, the barrier would be the reference's own height.", "The path has a gap at every point that was calculated.", "Another reference, in space group P2/c, lies 228 meV per atom above the crystal, so the polar well is at most that deep. Its unrelaxed path's barrier is 414 meV per atom. By that route the polarisation would be 82.0 μC/cm² along [1 0 −0.16], since other atoms end in other places, and so more or less charge is carried across the crystal."]}, "run_times": {"this_property": ["The learned potential PET-OMat, screening of polarisation-switching paths (36 atoms, 2 paths): 15 s on 4 vCPUs (Intel Xeon).", "r²SCAN relaxation, 3 runs (36 atoms, 24 k-points): from 12 s (2 steps) to 2.2 min (18 steps) on 16 vCPUs (AMD EPYC), summing to 4.3 min.", "r²SCAN single point, 2 runs (36 atoms): 18 s (90 k-points) and 23 s (80 k-points) on 16 vCPUs (AMD EPYC).", "r²SCAN single point with band energies, 6 runs (36 atoms, 24 k-points): from 10 s (bands at 10 k-points) to 28 s (bands at 74 k-points) on 16 vCPUs (AMD EPYC), summing to 1.9 min.", "r²SCAN single point with Berry-phase polarisation, 14 runs (36 atoms, 48 k-points): 35 to 93 s each on 16 vCPUs, summing to 17 min.", "Together these used 6.3 vCPU-hours."]}}